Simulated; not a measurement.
{"formula": "TiRuAl", "space_group": "Cmcm", "property": "Mössbauer parameters", "of": {"nucleus": "99Ru"}, "method": {"name": "r²SCAN", "program": "dft", "known_error": "In our tests its isomer shifts missed 11 measured ones by 0.06 mm/s on average, of a range of 1.9."}, "notes": ["The parameters are for atoms at rest. Velocities are for the γ ray of 89.4 keV. The coupling is eQVzz, for the excited level's tabulated quadrupole moment Q of +231 mb (Stone, IAEA, INDC(NDS)-0833, 2021).", "The isomer shift is against Ru metal, from the density at the nucleus by a straight line that is fitted to the measured shifts of 11 sites. Four of those are complex ions, which we calculated in salts of our own choice. We haven't compared this nucleus's calculated couplings with measured ones."], "structure": {"cell": {"a": 4.372, "b": 9.261, "c": 4.347}, "sites": [["Ti", "4c", 0, 0.1012, 0.25], ["Ru", "4c", 0, 0.7495, 0.25], ["Al", "4c", 0, 0.4107, 0.25]], "relaxed_in": "r²SCAN", "starting_structure": "a calculated one from the Alexandria database"}, "values": {"sites": {"Ru": {"isomer_shift_mm_per_s": -0.22, "quadrupole_coupling_mm_per_s": 0.05, "Vzz_1e21_V_per_m2": 0.63, "asymmetry": 0.18, "Vzz_axis": "along c"}}}, "ground_state": {"method": "r²SCAN", "program": "dft", "energy_above_hull_meV_per_atom": 76, "magnetic_order": "none"}, "notes_on_the_results": {"notes": ["By Löwdin's projections, Ru's d orbitals hold 7.48 electrons, and dxy + dx²−y² − (dxz + dyz)/2 − dz² is +0.06, with z along the axis of Vzz. These counts move charge from anions to cations, so they compare only between sites with like neighbours, and to about 0.03 electron. A positive imbalance makes Vzz more positive, but uneven p orbitals, which aren't counted, often outweigh it."]}, "run_times": {"this_property": ["r²SCAN single point with electric field gradients (6 atoms, 4,704 k-points): 11 s on 16 vCPUs (AMD EPYC).", "r²SCAN single point with electric field gradients (6 atoms, 2,200 k-points): 44 s on 4 vCPUs (Intel Xeon).", "r²SCAN single point (6 atoms, 1,024 k-points): 33 s on 4 vCPUs (Intel Xeon).", "Together these used 8.1 vCPU-minutes."]}}